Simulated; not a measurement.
{"formula": "K2MgZnP2", "space_group": "Ibam", "property": "relaxed structure and formation energy", "method": {"name": "r²SCAN", "program": "dft", "known_error": "On compounds other than oxides and halides in our tests, it missed measured formation enthalpies by 0.06 eV per atom and volumes by 1.6% on average. Its competing phases and elements may have used any of our builds. Put on one zero, their energies agreed within 0.13 meV per atom in nine of ten, but about one magnetic run in fifty ended in another state."}, "notes": ["A learned potential took the relaxation's first steps, and DFT finished it. No distortion of lower symmetry was looked for, except any that an order of spins or orbitals brings, so the crystal may be unstable against one.", "The hull is built from a list of measured and predicted phases of these elements, in the same method. Most of those were relaxed by a learned potential and then loosely by DFT, which in a few left the potential's cell as it was.", "Our list of phases has no other structure of this formula, so none was compared.", "The gap in r²SCAN is typically 20 to 30% too narrow, by our tests."], "values": {"formation_energy_eV_per_atom": -0.674, "energy_above_hull_meV_per_atom": 29, "cohesive_energy_eV_per_atom": 2.62, "band_gap_eV": 1.64, "gap_is_direct": false, "least_direct_gap_eV": 1.68, "density_g_per_cm3": 2.7, "volume_Å3_per_atom": 23.6, "magnetic_order": "none", "dimensions_of_bonding": 3, "is_polar": false, "nearest_neighbours_Å": {"Zn–P": 2.53, "Mg–P": 2.6, "K–P": 3.21}, "neighbours": {"K": "5 P at 3.21 to 3.52 Å, 2 Zn at 3.43 Å and 2 Mg at 3.46 Å [1 more P at 4.07 Å]", "Mg": "4 P at 2.60 Å and 2 Zn at 3.04 Å [MgP₄ tetrahedron, angles 105 to 116°]", "Zn": "4 P at 2.53 Å, 2 Mg at 3.04 Å and 2 Zn at 3.06 Å [ZnP₄ tetrahedron, angles 105 to 113°]", "P": "2 Zn at 2.53 Å, 2 Mg at 2.60 Å and 5 K at 3.21 to 3.52 Å"}, "shortest_distances_of_other_pairs_Å": {"Mg–Mg": 3.06, "K–K": 3.77}, "lowest_mixture_of_other_formulas": [{"formula": "KMgP", "space_group": "P4/nmm", "share_of_atoms": 0.5, "formation_energy_eV_per_atom": -0.813, "structure_is_from": "the Materials Project"}, {"formula": "KZnP", "space_group": "P6_3/mmc", "share_of_atoms": 0.5, "formation_energy_eV_per_atom": -0.593, "structure_is_from": "the Materials Project"}], "energy_above_that_mixture_meV_per_atom": 29}, "structure": {"cell": {"a": 6.083, "b": 15.189, "c": 6.129}, "sites": [["K", "8j", 0.2428, 0.3233, 0], ["Mg", "4a", 0, 0, 0.25], ["Zn", "4b", 0.5, 0, 0.25], ["P", "8j", 0.24, 0.5914, 0]], "relaxed_in": "r²SCAN", "before_relaxation": {"source": "a calculated one from the Alexandria database", "space_group": "Ibam", "cell": {"a": 6.116, "b": 15.358, "c": 6.166}, "sites": [["K", "8j", 0.2428, 0.3241, 0], ["Mg", "4a", 0, 0, 0.25], ["Zn", "4b", 0.5, 0, 0.25], ["P", "8j", 0.2407, 0.592, 0]]}}, "notes_on_the_results": {"notes": ["Through its 4 P, Mg shares edges with 2 Mg and 2 Zn, and corners with 4 Zn. Through its 4 P, Zn shares edges with 2 Mg and 2 Zn, and corners with 4 Mg. That count leaves out K.", "The formation energy is relative to bcc K, hcp Mg, hcp Zn and black P (measured enthalpies usually start from red P or else from white P, which lies higher).", "No moments survive from a start with parallel spins.", "The band gap is indirect, from the zone-boundary point k = (0, 1, 0) to Γ. The least direct gap lies at Γ. Here k is in the reciprocal axes of the conventional cell."]}, "run_times": {"relaxation_and_ground_state": ["The learned potential PET-MAD, first guess at the structure, which DFT may not use (12 atoms): 15 s on 4 vCPUs (AMD EPYC).", "r²SCAN single point, 2 runs (12 atoms): 18 s (32 k-points, spin-polarised) and 33 s (147 k-points) on 4 vCPUs (Intel Xeon).", "r²SCAN relaxation (12 atoms, 32 k-points, 4 steps): 17 s on 4 vCPUs (Intel Xeon).", "r²SCAN single point with band energies, 6 runs (12 atoms, 32 k-points): from 9 s (bands at 7 k-points) to 28 s (bands at 61 k-points) on 4 vCPUs (Intel Xeon), summing to 83 s.", "Together these used 11 vCPU-minutes."]}}